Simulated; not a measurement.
{"formula": "LiTlThTe3", "space_group": "Cmcm", "property": "relaxed structure and formation energy", "method": {"name": "r²SCAN+rVV10", "program": "our DFT code"}, "notes": ["A learned potential took the relaxation's first steps, and DFT finished it. No distortion of lower symmetry was looked for, except any that an order of spins or orbitals brings, so the crystal may be unstable against one.", "The values with spin–orbit coupling rest on a further run, with no atom moved. All the others leave it out. In our tests on ThN and ThTe, the coupling raised the formation energy by 0.01 eV per atom in our DFT code, but by 0.06 and 0.03 in VASP.", "The hull is built from a list of measured and predicted phases of these elements, in the same method. Most of those were relaxed by a learned potential and then loosely by DFT, which in a few left the potential's cell as it was.", "In our tests the cohesive energies of Th to Cm missed by up to 1 eV per atom.", "Without spin–orbit coupling, which lowers free atoms of Tl, Pb, Bi and Po, the cohesive energy is too high.", "A label such as Te1 counts that element's sites, in the structure's order.", "The formation energy is relative to bcc Li, hcp Tl, fcc Th and trigonal Te.", "Our list of phases has no other structure of this formula, so none was compared.", "Thorium has no stable isotope, so this crystal is radioactive.", "The gap in r²SCAN+rVV10 is typically 20 to 30% too narrow, by our tests."], "structure": {"cell": {"a": 4.54, "b": 14.822, "c": 11.82}, "sites": [["Li", "4c", 0, 0.4643, 0.25], ["Tl", "4c", 0, 0.7477, 0.25], ["Th", "4a", 0, 0, 0], ["Te", "4c", 0, 0.0715, 0.25], ["Te", "8f", 0, 0.3617, 0.0571]], "relaxed_in": "r²SCAN+rVV10", "before_relaxation": {"source": "a calculated one from the Open Quantum Materials Database", "space_group": "Cmcm", "cell": {"a": 4.54, "b": 15.094, "c": 11.892}, "sites": [["Li", "4c", 0, 0.4626, 0.25], ["Tl", "4c", 0, 0.7473, 0.25], ["Th", "4a", 0, 0, 0], ["Te", "4c", 0, 0.069, 0.25], ["Te", "8f", 0, 0.3633, 0.0557]]}}, "values": {"formation_energy_eV_per_atom": -1.099, "energy_above_hull_meV_per_atom": 15, "cohesive_energy_eV_per_atom": 4.07, "band_gap_eV": 1.67, "gap_is_direct": false, "least_direct_gap_eV": 1.83, "density_g_per_cm3": 6.9, "volume_Å3_per_atom": 33.14, "magnetic_order": "none", "formation_energy_with_spin_orbit_eV_per_atom": -1.071, "band_gap_with_spin_orbit_eV": 1.59, "least_direct_gap_with_spin_orbit_eV": 1.74, "dimensions_of_bonding": 3, "is_polar": false, "nearest_neighbours_Å": {"Li–Te": 2.74, "Th–Te": 3.13, "Tl–Te": 3.46}, "neighbours": {"Li": "4 Te (2 at 2.74 and 2 at 2.77 Å) [LiTe₄ tetrahedron]", "Tl": "8 Te (2 at 3.46, 4 at 3.63 and 2 at 3.98 Å) and 2 Li at 3.93 Å", "Th": "6 Te (4 at 3.13 and 2 at 3.14 Å) [ThTe₆ octahedron]", "Te1": "2 Li at 2.77 Å (110° apart), 2 Th at 3.14 Å and 2 Tl at 3.46 Å", "Te2": "1 Li at 2.74 Å, 2 Th at 3.13 Å and 3 Tl (2 at 3.63 and 1 at 3.98 Å)"}, "shortest_distances_of_other_pairs_Å": {"Li–Th": 3.76}, "lowest_mixture_of_other_formulas": [{"formula": "Tl2ThTe3", "space_group": "C2/m", "share_of_atoms": 0.5, "formation_energy_eV_per_atom": -0.927, "structure_is_from": "Alexandria"}, {"formula": "Li2Te", "space_group": "Fm-3m", "share_of_atoms": 0.25, "formation_energy_eV_per_atom": -1.178, "structure_is_from": "the Materials Project"}, {"formula": "ThTe2", "space_group": "Pnma", "share_of_atoms": 0.25, "formation_energy_eV_per_atom": -1.425, "structure_is_by_analogy": true}], "energy_above_that_mixture_meV_per_atom": 15}, "notes_on_the_results": {"notes": ["Through its 4 Te, Li shares edges with 3 Tl and 4 Th, and corners with 2 Li (Li–Te–Li 110°) and 4 Tl. Through its 8 Te, Tl shares faces with 2 Tl, edges with 3 Li, 4 Tl and 6 Th, and corners with 4 Li and 4 Th. Through its 6 Te, Th shares edges with 4 Li, 6 Tl and 2 Th, and corners with 4 Tl and 2 Th (Th–Te–Th 141°).", "No moments survive from a start with parallel spins.", "The band gap is indirect, from a point near k = (0, 0.46, 0.14) to the zone-boundary point k = (0, 1, 0). At their nearest, the two edges' k-points lie 0.24 Å⁻¹ apart. The least direct gap lies at a point near k = (0, 0.59, 0). Here k is in the reciprocal axes of the conventional cell."], "on_the_method": {"known_error": "On compounds with a large volume per atom in our tests, it missed measured formation enthalpies by 0.06 eV per atom and volumes by 1.7% on average. Its competing phases and elements may have used any of our builds. Put on one zero, their energies agreed within 0.13 meV per atom in nine of ten, but about one magnetic run in fifty ended in another state."}}, "run_times": {"relaxation_and_ground_state": ["The learned potential PET-MAD, first guess at the structure, which DFT may not use (12 atoms): 8 s on 4 vCPUs (AMD EPYC).", "Our DFT code, r²SCAN+rVV10 single point, 2 runs (12 atoms, 24 k-points): 14 s and 45 s (spin-polarised) on 4 vCPUs (Intel Xeon).", "Our DFT code, r²SCAN+rVV10 relaxation (12 atoms, 24 k-points, 7 steps): 62 s on 4 vCPUs (Intel Xeon).", "Our DFT code, r²SCAN+rVV10 relaxation (12 atoms, 96 k-points, 3 steps): 12 s on 16 vCPUs (Intel Xeon).", "Our DFT code, r²SCAN+rVV10 single point with band energies (12 atoms, 24 k-points, bands at 49 k-points): 7 s on 16 vCPUs (AMD EPYC).", "Our DFT code, r²SCAN+rVV10 single point with band energies, 2 runs (12 atoms, 24 k-points): 19 s (bands at 10 k-points) and 22 s (bands at 12 k-points) on 4 vCPUs (Intel Xeon).", "Our DFT code, r²SCAN+rVV10+SOC single point with band energies (12 atoms, 24 k-points, bands at 12 k-points): 9 s on 16 vCPUs (AMD EPYC).", "Together these used 19 vCPU-minutes."]}}